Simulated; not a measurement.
{"formula": "LiCl", "space_group": "Fm-3m", "property": "sound speeds, the Debye temperature, and rough estimates of the thermal conductivity", "method": {"name": "Christoffel's equation for sound, starting from the crystal as relaxed in vdW-DF-cx", "program": "VASP 6.6.1", "run_in": "vdW-DF-cx", "by_quantity": ["Debye temperature, longitudinal speed of sound, transverse speed of sound: vdW-DF-cx, from the elastic constants"], "in_general": "The elastic constants, from strained cells in the ground state's own method, give the speeds and the Debye temperature. Cahill's model gives the conductivity of a glass, and Slack's formula a rough one for the crystal, with no scattering calculated and the anharmonicity guessed from Poisson's ratio. In our test on 51 measured crystals, with r²SCAN's elastic constants, Slack's was typically off by a factor of 2.6, either way. The ground state's own program gives the stresses. Our own scripts fit the elastic constants to them, and apply the published formulas."}, "values": {"longitudinal_sound_speed_of_a_polycrystal_in_km/s": 5.62, "shear_sound_speed_of_a_polycrystal_in_km/s": 3.39, "Debye_mean_of_the_sound_speeds_in_km/s": 3.74, "highest_sound_speed_in_any_direction_in_km/s": 5.68, "lowest_sound_speed_in_any_direction_in_km/s": 3.27, "acoustic_impedance_of_a_polycrystal_in_MRayl": 11.9, "Debye_temperature_from_the_elastic_constants_in_K": 437, "least_lattice_thermal_conductivity_at_300_K_by_Cahill's_model_in_W/(m_K)": 0.94, "lattice_thermal_conductivity_at_300_K_by_Slack's_formula_in_W/(m_K)": 17.1}, "structure": {"cell": {"a": 5.101}, "sites": [["Li", "4a", 0, 0, 0], ["Cl", "4b", 0.5, 0.5, 0.5]], "relaxed_in": "vdW-DF-cx", "starting_structure": "a measured one from the Crystallography Open Database"}, "notes_on_the_results": {"notes": ["Sound, from the elastic constants by VASP's vdW-DF-cx: in a polycrystal 5.62 km/s lengthwise and 3.39 in shear, from a bulk modulus of 34.5 GPa, a shear modulus of 24.3 GPa and a density of 2.12 g/cm³. Its acoustic impedance is 11.9 MRayl.", "The three waves' speeds in km/s are 5.52, 3.47 and 3.47 along a. Over all directions they range from 3.27 to 5.68.", "Debye temperature: 437 K, from a mean speed of 3.74 km/s, which is over the single crystal's directions and weights the slowest waves most.", "Cahill's model gives 0.94 W/(m K) at 300 K for the conductivity that its lattice would have as a glass, which is roughly the least that it could have.", "Slack's formula gives 17 W/(m K) at 300 K, for 2 atoms in the primitive cell and a Grüneisen parameter of 1.34, which is only guessed from Poisson's ratio, 0.21. No scattering of phonons was calculated."]}, "run_times": {"this_calculation": ["The learned potential PET-OMat, finite-difference Hessian to precondition DFT's relaxation, 2 runs (2 atoms): 1 s each on 4 vCPUs (AMD EPYC).", "VASP, vdW-DF-cx relaxation in a fixed cell for the elastic constants, 2 runs (2 atoms, 8×8×8 k-mesh, 1 step): 12 to 14 s each on 16 vCPUs.", "Together these used 7.1 vCPU-minutes."]}}